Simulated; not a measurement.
{"formula": "Mg3NiSi3", "space_group": "C2/m", "property": "relaxed structure and formation energy", "method": {"name": "r²SCAN", "program": "dft", "known_error": "On alloys and other crystals with few anions or none in our tests, it missed measured formation enthalpies by 0.05 eV per atom and volumes by 1.5% on average. Its competing phases and elements may have used any of our builds. Put on one zero, their energies agreed within 0.13 meV per atom in nine of ten, but about one magnetic run in fifty ended in another state."}, "notes": ["A learned potential took the relaxation's first steps, and DFT finished it. No distortion of lower symmetry was looked for, except any that an order of spins or orbitals brings, so the crystal may be unstable against one.", "The hull is built from a list of measured and predicted phases of these elements, in the same method. Most of those were relaxed by a learned potential and then loosely by DFT, which in a few left the potential's cell as it was.", "In our tests the cohesive energies of 22 transition metals missed by 0.4 eV per atom on average, and a compound carries its elements' errors in proportion.", "The states at the Fermi level are averaged over about 0.1 eV.", "A label such as Mg1 counts that element's sites, in the structure's order.", "The formation energy is relative to hcp Mg, ferromagnetic fcc Ni and diamond Si.", "Our list of phases has no other structure of this formula, so none was compared."], "structure": {"cell": {"a": 9.402, "b": 4.02, "c": 12.985, "beta": 109.16}, "sites": [["Mg", "4i", 0.0289, 0, 0.3832], ["Mg", "4i", 0.1008, 0, 0.9145], ["Mg", "4i", 0.2511, 0, 0.24], ["Ni", "4i", 0.2546, 0, 0.6019], ["Si", "4i", 0.3632, 0, 0.4609], ["Si", "4i", 0.3894, 0, 0.9223], ["Si", "4i", 0.4584, 0, 0.7615]], "relaxed_in": "r²SCAN", "before_relaxation": {"source": "a calculated one, made by putting other elements into a structure from the Materials Project or the Crystallography Open Database and relaxing it with the learned potential PET-OMat", "space_group": "C2/m", "cell": {"a": 9.372, "b": 4.022, "c": 13.166, "beta": 108.67}, "sites": [["Mg", "4i", 0.0284, 0, 0.382], ["Mg", "4i", 0.0987, 0, 0.9137], ["Mg", "4i", 0.2526, 0, 0.2409], ["Ni", "4i", 0.2549, 0, 0.6051], ["Si", "4i", 0.3615, 0, 0.463], ["Si", "4i", 0.3885, 0, 0.9231], ["Si", "4i", 0.4588, 0, 0.7629]]}}, "values": {"formation_energy_eV_per_atom": -0.221, "energy_above_hull_meV_per_atom": 59, "cohesive_energy_eV_per_atom": 3.62, "band_gap_eV": 0.0, "states_at_fermi_level_per_eV_per_atom": 0.29, "unenhanced_sommerfeld_coefficient_mJ_per_K2_per_mol_of_atoms": 0.69, "density_g_per_cm3": 3.09, "volume_Å3_per_atom": 16.56, "magnetic_order": "none", "dimensions_of_bonding": 3, "is_polar": false, "nearest_neighbours_Å": {"Ni–Si": 2.31, "Si–Si": 2.38, "Mg–Si": 2.68, "Mg–Ni": 2.73}, "neighbours": {"Mg1": "4 Ni (1 at 2.73, 2 at 2.82 and 1 at 2.93 Å), 7 Si at 2.78 to 2.97 Å and 4 Mg (1 at 3.22, 1 at 3.25 and 2 at 3.34 Å)", "Mg2": "7 Si at 2.68 to 2.90 Å and 4 Mg (1 at 3.26, 1 at 3.36 and 2 at 3.44 Å)", "Mg3": "6 Si at 2.71 to 2.90 Å, 2 Ni at 2.89 Å and 6 Mg at 3.22 to 3.44 Å", "Ni": "4 Si (2 at 2.31, 1 at 2.32 and 1 at 2.37 Å) and 6 Mg at 2.73 to 2.93 Å", "Si1": "3 Ni (2 at 2.31 and 1 at 2.37 Å), 1 Si at 2.44 Å and 6 Mg at 2.71 to 2.97 Å", "Si2": "2 Si at 2.38 Å (109° apart) and 7 Mg (1 at 2.68, 2 at 2.85 and 4 at 2.90 Å)", "Si3": "1 Ni at 2.32 Å, 1 Si at 2.38 Å (Ni–Si–Si 114°) and 7 Mg at 2.74 to 2.83 Å"}, "shortest_distances_of_other_pairs_Å": {"Ni–Ni": 3.3}, "lowest_mixture_of_other_formulas": [{"formula": "Mg2Si", "space_group": "Fm-3m", "share_of_atoms": 0.536, "formation_energy_eV_per_atom": -0.204, "structure_is_from": "the Materials Project"}, {"formula": "MgNi3Si6", "space_group": "R-3m", "share_of_atoms": 0.357, "formation_energy_eV_per_atom": -0.349, "structure_is_by_analogy": true}, {"formula": "MgNiSi", "space_group": "Pnma", "share_of_atoms": 0.107, "formation_energy_eV_per_atom": -0.431, "structure_is_by_analogy": true}], "energy_above_that_mixture_meV_per_atom": 59}, "notes_on_the_results": {"notes": ["The relaxed crystal is itself among the listed phases, one from Alexandria.", "No lower state came from starting with parallel or opposed spins.", "Its electrons could fill whole bands, but these overlap the next by at least 1.99 eV."]}, "run_times": {"relaxation_and_ground_state": ["The learned potential PET-OMat, first guess at the structure, which DFT may not use (14 atoms): 6 s on 4 vCPUs (Intel Xeon).", "r²SCAN single point, 8 runs: from 9 s (14 atoms, 144 k-points, light settings) to 43 s (28 atoms, 72 k-points, spin-polarised, light settings) on 4 vCPUs, summing to 2.8 min.", "r²SCAN single point, 4 runs: from 7 s (14 atoms, 441 k-points) to 10 s (28 atoms, 96 k-points, spin-polarised, light settings) on 16 vCPUs (AMD EPYC), summing to 33 s.", "r²SCAN single point (28 atoms, 72 k-points, spin-polarised, light settings): 3 s on one H100 GPU.", "r²SCAN relaxation (14 atoms, 189 k-points, 6 steps): 3 s on one H100 GPU.", "r²SCAN relaxation (14 atoms, 441 k-points, 6 steps): 16 s on 16 vCPUs (AMD EPYC).", "r²SCAN single point with band energies (14 atoms, 225 k-points, bands at 294 k-points): 83 s on 4 vCPUs (Intel Xeon Platinum 8259CL).", "Together these used 30 vCPU-minutes and 7 s of an H100."]}}